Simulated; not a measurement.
{"formula": "RbFeF4", "space_group": "P4/mbm", "property": "infrared spectrum", "method": {"name": "r²SCAN+U (U = 2.5 eV on Fe), from the harmonic vibrations at Γ and the Born charges, with those charges from Berry phases, and with the electronic permittivity in HSE06", "program": "dft", "known_error": "In our tests of r²SCAN on 200 measured infrared and Raman lines of 41 crystals, half of the frequencies were within 1.6% and nine in ten within 7%, soft ones worst, but no intensity was compared with a measurement; none of those tests was on a magnet."}, "notes": ["In our tests HSE06's electronic permittivity was 5% below the measured one in MnO, and 7 to 25% below PBEsol+U's in four oxides.", "Only a few kinds of bond are examined in naming a mode's motion, so it may also stretch others.", "The lines are at their harmonic, transverse frequencies, and a negative one is imaginary. Stability away from Γ wasn't calculated. Intensities are areas, averaged over directions and for a mole of the formula as it's written. A relative one has the largest as 100, and is null where symmetry forbids the line. Brackets give the direction of the field that is absorbed. Only the main shares of the kinetic energy are given.", "The remaining notes are on the crystal's structure and ground state.", "A real form can lie above another if it is made at high pressure or temperature. DFT can also misrank two forms, as r²SCAN puts rutile above anatase, and hcp Co above bcc.", "In our tests on five chlorides and bromides, the gap in r²SCAN with a U was up to 1.5 eV too narrow. We have tested no fluoride, whose gap may be several eV too narrow.", "r²SCAN+U can choose the wrong magnetic order, or give one to a crystal that really has none."], "structure": {"cell": {"a": 5.363, "c": 6.443}, "sites": [["Rb", "2c", 0, 0.5, 0.5], ["Fe", "2a", 0, 0, 0], ["F", "4e", 0, 0, 0.2934], ["F", "4g", 0.1868, 0.6868, 0]], "relaxed_in": "r²SCAN+U (U = 2.5 eV on Fe)", "starting_structure": "a calculated one from the Materials Project"}, "values": {"infrared_active_lines": 10, "strongest_line_cm-1": null, "as_calculated_for_the_unstable_structure": {"strongest_line_cm-1": 488, "its_intensity_km_per_mol": 672, "total_intensity_km_per_mol": 1801, "highest_polar_longitudinal_frequency_cm-1": 621, "lines": [{"frequency_cm-1": -40, "symmetry": "Eg", "relative_intensity": null, "raman_active": true, "kinetic_energy": "F 100%"}, {"frequency_cm-1": 32, "symmetry": "B1u", "relative_intensity": null, "raman_active": false, "kinetic_energy": "Rb 100%"}, {"frequency_cm-1": 58, "symmetry": "A2u (∥ c)", "relative_intensity": 8, "raman_active": false, "kinetic_energy": "Rb 59%, F 32%"}, {"frequency_cm-1": 65, "symmetry": "Eu (⊥ c)", "relative_intensity": 6, "raman_active": false, "kinetic_energy": "Rb 59%, F 22%, Fe 19%"}, {"frequency_cm-1": 87, "symmetry": "Eu (⊥ c)", "relative_intensity": 0, "raman_active": false, "kinetic_energy": "Rb 99%"}, {"frequency_cm-1": 136, "symmetry": "Eu (⊥ c)", "relative_intensity": 1, "raman_active": false, "kinetic_energy": "F 89%"}, {"frequency_cm-1": 168, "symmetry": "A1u", "relative_intensity": null, "raman_active": false, "kinetic_energy": "Fe 60%, F 40%"}, {"frequency_cm-1": 168, "symmetry": "B1u", "relative_intensity": null, "raman_active": false, "kinetic_energy": "F 100%"}, {"frequency_cm-1": 170, "symmetry": "Eg", "relative_intensity": null, "raman_active": true, "kinetic_energy": "F 100%"}, {"frequency_cm-1": 178, "symmetry": "Eu (⊥ c)", "relative_intensity": 27, "raman_active": false, "kinetic_energy": "F 84%, Fe 15%"}, {"frequency_cm-1": 184, "symmetry": "A1g", "relative_intensity": null, "raman_active": true, "kinetic_energy": "F 100%"}, {"frequency_cm-1": 219, "symmetry": "Eu (⊥ c)", "relative_intensity": 48, "raman_active": false, "kinetic_energy": "F 69%, Fe 31%"}, {"frequency_cm-1": 258, "symmetry": "Eg", "relative_intensity": null, "raman_active": true, "kinetic_energy": "F 100%"}, {"frequency_cm-1": 278, "symmetry": "A2u (∥ c)", "relative_intensity": 2, "raman_active": false, "kinetic_energy": "F 76%, Fe 23%"}, {"frequency_cm-1": 304, "symmetry": "B2g", "relative_intensity": null, "raman_active": true, "kinetic_energy": "F 100%"}, {"frequency_cm-1": 360, "symmetry": "Eu (⊥ c)", "relative_intensity": 7, "raman_active": false, "kinetic_energy": "Fe 88%", "motion": "stretches Fe–F"}, {"frequency_cm-1": 429, "symmetry": "B1g", "relative_intensity": null, "raman_active": true, "kinetic_energy": "F 100%", "motion": "stretches Fe–F"}, {"frequency_cm-1": 444, "symmetry": "A2g", "relative_intensity": null, "raman_active": false, "kinetic_energy": "F 100%", "motion": "stretches Fe–F"}, {"frequency_cm-1": 488, "symmetry": "Eu (⊥ c)", "relative_intensity": 100, "raman_active": false, "kinetic_energy": "F 88%", "motion": "stretches Fe–F"}, {"frequency_cm-1": 509, "symmetry": "A1u", "relative_intensity": null, "raman_active": false, "kinetic_energy": "F 60%, Fe 40%", "motion": "stretches Fe–F"}, {"frequency_cm-1": 516, "symmetry": "A1g", "relative_intensity": null, "raman_active": true, "kinetic_energy": "F 100%", "motion": "stretches Fe–F"}, {"frequency_cm-1": 520, "symmetry": "A2u (∥ c)", "relative_intensity": 69, "raman_active": false, "kinetic_energy": "F 57%, Fe 42%", "motion": "stretches Fe–F"}, {"frequency_cm-1": 600, "symmetry": "A2g", "relative_intensity": null, "raman_active": false, "kinetic_energy": "F 100%", "motion": "stretches Fe–F"}]}}, "ground_state": {"method": "r²SCAN+U", "program": "dft", "energy_above_hull_meV_per_atom": 7, "magnetic_order": "antiferromagnetic"}, "notes_on_the_results": {"notes": ["By symmetry, the optical modes are 2A1g + B1g + B2g + 3Eg, seen in Raman spectra alone; 3A2u + 7Eu, seen in infrared spectra alone; and 2A1u + 2A2g + 2B1u, seen in neither.", "No line or strength counts as a value, since the structure is unstable.", "The Born charges, as means over directions and each element's atoms, are 1.27 for Rb, 3.49 for Fe and −1.19 for F. A line's dipole needn't follow from the mean Born charges, since their principal values run from −2.32 to −0.62 for F.", "An imaginary frequency means that in r²SCAN+U the crystal would distort along that vibration. Moving the atoms along the vibration at 40i cm⁻¹ would lower the space group to P2_1/c or C2/m, or further, depending on how its components are combined.", "The remaining notes are on the crystal's structure and ground state.", "The crystal lies 7 meV per atom above another structure of this formula, a measured one (COD 1000439) in space group Pbcm."]}, "run_times": {"this_property": ["r²SCAN+U finite-difference Γ-point phonons with their ground state (24 atoms, 32 k-points, spin-polarised): 1.9 min on 16 vCPUs (AMD EPYC).", "r²SCAN+U single point with Berry-phase polarisation (24 atoms, 50 k-points, spin-polarised): 18 s on 4 vCPUs (AMD EPYC).", "r²SCAN+U single point with Berry-phase polarisation, 10 runs (24 atoms, 50 k-points, spin-polarised): 12 to 26 s each on 16 vCPUs (AMD EPYC), summing to 3.0 min.", "HSE06 single point (24 atoms, 8 k-points, spin-polarised): 15 s on 16 vCPUs (AMD EPYC).", "HSE06 DFPT permittivity and Born charges with their ground state (24 atoms, 8 k-points, further k-points of its own for the field's response, spin-polarised): 2.0 min on 32 vCPUs (AMD EPYC).", "Together these used 2.5 vCPU-hours."]}}